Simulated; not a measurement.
{"formula": "Ba3Cu2Al7", "space_group": "R-3m", "property": "plasma frequency and Fermi velocity", "method": {"name": "r²SCAN", "program": "The DFT code and BoltzTraP2 26.3.1", "known_error": "In our tests on 28 metals, its plasma frequencies missed the measured ones by 13% in the median and were mostly too high, most of all in the magnets Fe and FeSn, at 1.7 and 2.6 times the measured."}, "notes": ["BoltzTraP2 interpolated the bands from 663 irreducible k-points. The sums over the Fermi surface are at 300 K, without spin–orbit coupling. The plasma frequency is Drude's, unscreened. All electrons are taken to have one mean free path λ, which isn't calculated. Correlations that make electrons heavier are left out."], "values": {"plasma_frequency_eV": 4.19, "rms_fermi_velocity_1e5_m_per_s": 5.85, "resistivity_times_mean_free_path_1e-16_ohm_m2": 17.2, "lowest_plasma_frequency_eV": 4.13, "highest_plasma_frequency_eV": 4.31, "resistivity_times_mean_free_path_along_best_axis_1e-16_ohm_m2": 16.1, "resistivity_times_mean_free_path_along_worst_axis_1e-16_ohm_m2": 17.7}, "structure": {"cell": {"a": 5.932, "c": 26.628}, "sites": [["Ba", "3a", 0, 0, 0], ["Ba", "6c", 0, 0, 0.1437], ["Cu", "6c", 0, 0, 0.3349], ["Al", "3b", 0, 0, 0.5], ["Al", "18h", 0.1662, 0.8338, 0.2609]], "relaxed_in": "r²SCAN", "starting_structure": "a calculated one from the Open Quantum Materials Database"}, "ground_state": {"method": "r²SCAN", "program": "dft", "energy_above_hull_meV_per_atom": 89, "magnetic_order": "none"}, "notes_on_the_results": {"notes": ["The plasma frequency is 4.13 eV in the ab plane and 4.31 along c, with a root mean square of 4.19. On their own k-mesh, these sums have 0.44 states per eV and atom at the Fermi level.", "The resistivity times λ is 17.7 × 10⁻¹⁶ Ω m² in the ab plane and 16.1 along c, with a harmonic mean of 17.2."]}, "run_times": {"this_property": ["r²SCAN single point with band energies, 7 runs (12 atoms, 196 k-points): from 4 s (bands at 40 k-points) to 56 s (bands at 320 k-points) on 16 vCPUs, summing to 1.7 min.", "BoltzTraP2, band interpolation and Boltzmann transport, 4 runs (12 atoms): from 4 s (5 bands, 40 irreducible k-points) to 7 s (6 bands, 663 irreducible k-points) on 4 vCPUs (Intel Xeon), summing to 21 s.", "Together these used 29 vCPU-minutes."]}}